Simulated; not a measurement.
{"formula": "La3Sn", "space_group": "Pm-3m", "property": "magnetic ground state among collinear orders", "method": {"name": "r²SCAN", "program": "dft", "known_error": "On metals with no moment on V to Ni or in an f shell in our tests, it told rightly whether a magnet has a net moment or is an antiferromagnet in 4 of 7, gave moments to 7 of 18 that have no magnetic order, and made weak magnets' moments several times too large."}, "notes": ["The moments are spins alone, and a site's is that within a sphere whose radius is about 0.4 of its atom's shortest bond.", "The values with spin–orbit coupling rest on a further run, with no atom moved and the spins started along c. All the others leave it out."], "caution": "Some of these results are doubtful; see the notes after them.", "structure": {"cell": {"a": 5.047}, "sites": [["La", "3c", 0, 0.5, 0.5], ["Sn", "1a", 0, 0, 0]], "relaxed_in": "r²SCAN", "starting_structure": "a calculated one from the Materials Project"}, "values": {"magnetic_order": "ferromagnetic", "kind_of_order_is_decided_in_this_method": false, "net_moment_μB_per_formula_unit": 0.82, "magnetisation_T": 0.074, "site_moments_μB": {"La": 0.18}, "spin_polarisation_at_fermi_level_percent": -8, "with_spin_orbit": {"net_spin_moment_μB_per_formula_unit": 0.43}, "without_it_on_the_same_k_points": {"net_spin_moment_μB_per_formula_unit": 0.44}, "list_of_orders": [{"order": "parallel spins", "energy_meV_per_magnetic_atom": 0}, {"order": "no moments", "energy_meV_per_magnetic_atom": 1.8}]}, "ground_state": {"method": "r²SCAN", "program": "dft", "energy_above_hull_meV_per_atom": 0}, "notes_on_the_results": {"notes": ["By their coarse meshes of k-points, the list's energies can be several meV off.", "The polarisation is averaged over about 0.1 eV, and is negative since it favours the minority spin.", "Learned potentials relaxed some other structures of this formula and put them higher, and DFT didn't calculate them, so one may still be lower.", "The magnetic order is undecided, since the lowest states are too close to rank with confidence. One of them has no moments, and the values are for another. DFT often gives a metal weak moments that the real one lacks, so this one's may not be real.", "This is the lowest state found from six collinear starts. The list's distances and energies, per La, are from rougher runs with fewer k-points, on the structure relaxed from parallel spins. With the two compared states relaxed and with the full k-points, the best other state lies 1.9 meV per La higher."]}}